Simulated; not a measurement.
{"formula": "Mg4Ir2SnGe", "space_group": "P-6m2", "property": "electric field gradients and quadrupole couplings", "method": {"name": "r²SCAN", "program": "dft", "known_error": "These runs use's own PAW data, which differ from the ground state's."}, "notes": ["The gradients are for atoms at rest. Vzz is the tensor's principal value of largest size. A coupling is the size of eQVzz/h, for the isotope's tabulated quadrupole moment Q (Stone, IAEA, INDC(NDS)-0833, 2021). A site's number counts its element's sites in the structure's order.", "Spin–orbit coupling is left out, which can move the gradients at and beside Ir and Sn. In our tests it moved some heavy elements' by next to nothing, and Bi's in Bi₂Se₃ by over half."], "caution": "Some of these results are doubtful; see the notes after them.", "structure": {"cell": {"a": 4.414, "c": 8.663}, "sites": [["Mg", "2g", 0, 0, 0.3326], ["Mg", "2h", "1/3", "2/3", 0.1749], ["Ir", "1a", 0, 0, 0], ["Ir", "1d", "1/3", "2/3", 0.5], ["Sn", "1e", "2/3", "1/3", 0], ["Ge", "1f", "2/3", "1/3", 0.5]], "relaxed_in": "r²SCAN", "starting_structure": "a calculated one from the Open Quantum Materials Database"}, "values": {"sites": {"Mg1": {"Vzz_1e21_V_per_m2": -0.64, "asymmetry": 0.0, "isotope": "25Mg", "quadrupole_coupling_size_MHz": 3.09, "highest_NQR_line_MHz": 0.928}, "Mg2": {"Vzz_1e21_V_per_m2": -0.93, "asymmetry": 0.0, "isotope": "25Mg", "quadrupole_coupling_size_MHz": 4.47, "highest_NQR_line_MHz": 1.34}, "Ir1": {"Vzz_1e21_V_per_m2": -6.31, "asymmetry": 0.0, "Vzz_axis": "along c", "isotope": "191Ir", "quadrupole_coupling_size_MHz": 124, "highest_NQR_line_MHz": 62.2}, "Ir2": {"Vzz_1e21_V_per_m2": -8.82, "asymmetry": 0.0, "Vzz_axis": "along c (towards a neighbouring Mg)", "isotope": "191Ir", "quadrupole_coupling_size_MHz": 174, "highest_NQR_line_MHz": 87.0}, "Sn": {"Vzz_1e21_V_per_m2": 33.1, "asymmetry": 0.0}, "Ge": {"Vzz_1e21_V_per_m2": 15.9, "asymmetry": 0.0, "isotope": "73Ge", "quadrupole_coupling_size_MHz": 75.4, "highest_NQR_line_MHz": 12.6}}}, "ground_state": {"method": "r²SCAN", "program": "dft", "energy_above_hull_meV_per_atom": 32, "magnetic_order": "none"}, "notes_on_the_results": {"notes": ["At Ir1, a coarser mesh of k-points changes the gradient by 6%.", "At Ir2, a coarser mesh of k-points changes the gradient by 10%.", "By Löwdin's projections in the DFT code, Ir1's d orbitals hold 8.53 electrons, and dxy + dx²−y² − (dxz + dyz)/2 − dz² is −0.10, with z along the axis of Vzz; Ir2's d orbitals hold 8.46 electrons, and dxy + dx²−y² − (dxz + dyz)/2 − dz² is −0.13, with z along the axis of Vzz. These counts move charge from anions to cations, so they compare only between sites with like neighbours, and to about 0.03 electron. A positive imbalance makes Vzz more positive, but uneven p orbitals, which aren't counted, often outweigh it.", "The gradient at Ir1 and Ir2 is less sure than the known error says.", "At Mg1, Mg2, Sn and Ge, a coarser mesh of k-points may change the gradient by up to a quarter, or by 0.04 × 10²¹ V/m² where it is small."]}, "run_times": {"this_property": ["r²SCAN single point with electric field gradients (8 atoms, 3,610 k-points): 2.4 min on 4 vCPUs (Intel Xeon).", "r²SCAN single point with electric field gradients on a coarser k-mesh as a check (8 atoms, 1,800 k-points): 30 s on 4 vCPUs (Intel Xeon).", "r²SCAN single point (8 atoms, 726 k-points): 21 s on 4 vCPUs (AMD EPYC).", "Together these used 13 vCPU-minutes."]}}